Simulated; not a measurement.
{"formula": "Fe2MnSi", "space_group": "I4/mmm", "property": "relaxed structure and ground state", "method": {"name": "LAK", "program": "VASP 6.6.1", "in_general": "The crystal is relaxed with density functional theory in VASP, a plane-wave PAW code, using LAK, a meta-GGA functional, with spin. DFT starts from a learned potential's guess (PET-MAD or PET-OMat) where that lies near the starting structure, and from the starting structure too where the guess goes far. A few collinear magnetic orders are tried wherever a moment survives, and the relaxation keeps the starting symmetry unless such an order lowers it. All this is at 0 K, for perfectly ordered crystals, without zero-point energy, spin–orbit coupling, a Hubbard U or long-range dispersion forces. VASP gives the energies, forces and stresses, and our own optimiser moves the atoms and the cell, with the stress corrected for the finite cutoff."}, "structure": {"cell": {"a": 3.68, "c": 7.725}, "sites": [["Fe", "4d", 0, 0.5, 0.25], ["Mn", "2a", 0, 0, 0], ["Si", "2b", 0, 0, 0.5]], "relaxed_in": "LAK", "starting_structure": "a calculated one from the Materials Project", "before_relaxation": {"space_group": "Fm-3m", "cell": {"a": 5.547}, "sites": [["Fe", "8c", 0.25, 0.25, 0.25], ["Mn", "4a", 0, 0, 0], ["Si", "4b", 0.5, 0.5, 0.5]]}}, "values": {"volume_Å3_per_atom": 13.08, "density_g_per_cm3": 6.18, "formation_energy_eV_per_atom": -0.025, "band_gap_eV": 0.0, "magnetic_order": "ferromagnetic", "net_spin_moment_μB_per_formula_unit": 9.14, "largest_atomic_spin_moment_μB": 3.47}, "notes_on_the_results": {"notes": ["Relaxed Fe₂MnSi: space group I4/mmm, 4 atoms in the primitive cell, 13.08 Å³ per atom, 6.18 g/cm³", "The crystal began in space group Fm-3m with 4 atoms in the primitive cell, and lost some of that symmetry.", "Neighbours: Fe has 4 Fe at 2.60 Å, 4 Mn at 2.67 Å and 4 Si at 2.67 Å [cuboctahedron]. Mn has 4 Si at 2.60 Å and 8 Fe at 2.67 Å [cuboctahedron]. Si has 4 Mn at 2.60 Å and 8 Fe at 2.67 Å [cuboctahedron]. The shortest Mn–Mn distance is 3.68 Å and Si–Si 3.68 Å.", "Formation energy: −0.025 eV per atom, from ferromagnetic bcc Fe (space group Im-3m), antiferromagnetic δ-Mn (space group Im-3m, not its usual form) and Si (space group Fd-3m).", "Magnetism: ferromagnetic, with a net moment of 9.14 μB per formula unit (μ₀M = 2.036 T). The moments within atomic spheres, whose radii are about 0.4 of each atom's shortest bond and so grow with it, are Fe 3.03, Mn 3.47, Si −0.10 μB.", "This is the lowest state found from 19 collinear starts. On one structure from earlier in the search, far from the final one, rougher runs with fewer k-points give the states these energies in meV per Fe or Mn atom, by the share of pairs that are opposed: half of Fe–Mn at 2.64 Å and 1/3 of Fe–Fe at 3.05 Å, −63; parallel, 0; 1/4 of Fe–Mn at 2.64 Å and half of Fe–Fe at 3.05 Å, +3.1; Fe opposed to Mn (all of Fe–Mn at 2.64 Å and none of Fe–Fe at 3.05 Å), +77. With each relaxed and with the full k-points, the best other state lies 5.4 meV per Fe or Mn atom higher. The list leaves out further states, from +3.1 up.", "Parallel spins gain 185 meV per Fe or Mn atom by a distortion that changes the crystal's symmetry, to which an opposed order led, and the comparison allows for that.", "Band gap (LAK): none, so it is a metal. The density of states at the Fermi level, averaged over about 0.1 eV, is 0.71 per eV per atom. Its spin polarisation is 53%, in favour of the minority spin."]}, "run_times": {"this_calculation": ["VASP, LAK single point, 25 runs (spin-polarised, light settings): from 61 s (4 atoms, 5×5×5 k-mesh) to 96 min (8 atoms, 256 k-points) on 4 vCPUs, summing to 3.8 h.", "VASP, LAK single point, 2 runs (spin-polarised): 5.8 min (4 atoms, 2,025 k-points) and 7.0 min (8 atoms, 432 k-points) on 16 vCPUs (AMD EPYC).", "The learned potential PET-OMat, finite-difference Hessian to precondition DFT's relaxation, 8 runs: from 7 s to 9 s (both of those: 4 atoms) on 4 vCPUs (Intel Xeon), summing to 60 s.", "VASP, LAK relaxation (4 atoms, 432 k-points, spin-polarised, 4 steps): 6.1 min on 4 vCPUs (AMD EPYC).", "VASP, LAK relaxation, 7 runs (spin-polarised): from 5.7 min (4 atoms, 13×13×13 k-mesh, 3 steps) to 60 min (8 atoms, 192 k-points, 19 steps) on 16 vCPUs, summing to 2.6 h.", "VASP, LAK single point with band energies (4 atoms, 2,025 k-points, bands at 199 k-points, spin-polarised): 4.5 min on 16 vCPUs (AMD EPYC).", "Together these used 62 vCPU-hours."]}}